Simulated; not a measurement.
{"formula": "Y4C3", "space_group": "I-43d", "property": "electronic permittivity and Born charges", "method": {"name": "HSE06 perturbation theory, with the ions held, on the structure from r²SCAN", "program": "dft", "known_error": "In our tests of HSE06 on 19 crystals without moments, the electronic permittivity was typically 2% from the measured one, and at worst 35% too low."}, "notes": ["Those differ slightly, which adds to the error of any difference between the runs, and can by itself fail a check.", "The indices and the reflectance, at normal incidence, hold well below the gap and above the vibrations, and the polarisability is by Clausius and Mossotti's relation.", "Tensors have x along a and y in the plane of a and b, and a Born tensor is that of the atom at its site's listed position, with a row for each direction of the field.", "The structure's stability wasn't tested in HSE06.", "The remaining notes are on the crystal's structure and ground state.", "In an intermetallic compound, boride, carbide or silicide of a transition metal, the gap in r²SCAN can be too wide as well as too narrow."], "caution": "Some of these results are doubtful; see the notes after them.", "values": {"electronic_permittivity": 12.3, "refractive_index": 3.51, "principal_refractive_indices": [3.511, 3.511, 3.511], "birefringence": 0.0, "reflectance_below_the_gap": 0.31, "electronic_polarisability_Å3_per_formula_unit": 23.1, "electronic_permittivity_tensor": [[12.3, 0, 0], [0, 12.3, 0], [0, 0, 12.3]], "born_charges_e": [{"site": "Y", "mean": 3.3, "tensor": [[3.3, -0.32, -0.02], [-0.02, 3.3, -0.32], [-0.32, -0.02, 3.3]]}, {"site": "C", "mean": -4.39, "tensor": [[-3.93, 0, 0], [0, -4.63, -0.11], [0, 0.11, -4.63]]}]}, "structure": {"cell": {"a": 7.879}, "sites": [["Y", "16c", 0.0447, 0.0447, 0.0447], ["C", "12a", 0.375, 0, 0.25]], "relaxed_in": "r²SCAN", "starting_structure": "a calculated one from the Alexandria database"}, "ground_state": {"method": "r²SCAN", "program": "dft", "energy_above_hull_meV_per_atom": 52, "magnetic_order": "none"}, "notes_on_the_results": {"notes": ["The field's k-mesh was a little too coarse. So HSE06's response is corrected by two thirds of the change that r²SCAN shows from that mesh to a converged one, since HSE06's electronic permittivity changed by about that share in our tests. Uncorrected, the mean electronic permittivity is 11.89.", "Where the gap without exact exchange is narrow or closed, as it is here, HSE06's electronic permittivity can be far off."]}, "run_times": {"this_property": ["HSE06 single point (14 atoms, 32 k-points): 19 s on 16 vCPUs (AMD EPYC).", "HSE06 DFPT permittivity and Born charges with their ground state (14 atoms, 32 k-points): 7.3 min on 16 vCPUs (AMD EPYC).", "r²SCAN DFPT permittivity and Born charges with their ground state (14 atoms, 32 k-points): 59 s on 4 vCPUs (AMD EPYC).", "r²SCAN DFPT permittivity and Born charges with their ground state (14 atoms, 6×6×6 k-mesh, further k-points of its own for the field's response): 38 s on 16 vCPUs (AMD EPYC).", "Together these used 2.3 vCPU-hours."]}}